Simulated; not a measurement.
{"formula": "C16H12K2O6", "space_group": "P2_1/c", "property": "point defect", "of": {"defect": "K vacancy"}, "method": {"name": "r²SCAN+rVV10 supercell at one k-point, searched from several starting structures in PBEsol, corrected for its size, and set against HSE06's band edges", "program": "VASP 6.6.1, with our DFT code for the band edges and the permittivity, and pydefect 0.10.1 for the correction"}, "notes": ["Charges from +3 to −1 were calculated, in a supercell of 216 atoms whose images lie 11.2 Å apart. There, at one mean-value k-point, away from Γ, VASP relaxed eleven defect structures with PBEsol, and then, with r²SCAN+rVV10, the best at each charge that the defect held. A relaxation stops, often at its first step in the second functional, once it is predicted to gain under 4 meV more in the first or 8 meV in the second, and that gain is counted. One that runs out of steps may have up to 50 meV left. The size correction (after Kumagai and Oba) uses a static permittivity of 3.1 to 4.4 by axis.", "The remaining notes are on the crystal's structure and ground state.", "The gap in r²SCAN+rVV10 is typically 20 to 30% too narrow, by our tests."], "caution": "Some of these results are doubtful; see the notes after them.", "values": {"stable_charges": null, "transition_levels": null, "formation_energy_with_fermi_level_at_valence_band_top_eV": null, "formation_energy_with_fermi_level_in_mid_gap_eV": null}, "structure": {"cell": {"a": 18.119, "b": 3.916, "c": 11.206, "beta": 108.36}, "sites": [["K", "4e", 0.0613, 0.1816, 0.1496], ["H", "4e", 0.1917, 0.7118, 0.2439], ["H", "4e", 0.2321, 0.1177, 0.6132], ["H", "4e", 0.3221, 0.5962, 0.7471], ["H", "4e", 0.362, 0.1891, 0.1178], ["H", "4e", 0.4356, 0.6427, 0.5472], ["H", "4e", 0.492, 0.2308, 0.1055], ["C", "4e", 0.1225, 0.7137, 0.9236], ["C", "4e", 0.2022, 0.5956, 0.9281], ["C", "4e", 0.2288, 0.6548, 0.8255], ["C", "4e", 0.2515, 0.0712, 0.5326], ["C", "4e", 0.3015, 0.5457, 0.8263], ["C", "4e", 0.3249, 0.1822, 0.5353], ["C", "4e", 0.3492, 0.1301, 0.4304], ["C", "4e", 0.4678, 0.068, 0.0228], ["O", "4e", 0.0805, 0.6559, 0.3218], ["O", "4e", 0.1012, 0.674, 0.0197], ["O", "4e", 0.4186, 0.2395, 0.4211]], "relaxed_in": "r²SCAN+rVV10", "starting_structure": "a measured one from the Crystallography Open Database"}, "ground_state": {"method": "r²SCAN+rVV10", "program": "our DFT code", "energy_above_hull_meV_per_atom": 178, "magnetic_order": "none"}, "notes_on_the_results": {"notes": ["The band edges are HSE06's, by our DFT code, 4.7 eV apart. Aligned by the mean electrostatic potential, HSE06's valence-band top lies 0.40 eV below r²SCAN+rVV10's, and its conduction-band bottom 0.39 eV above r²SCAN+rVV10's, whose gap is 3.91 eV with the supercell's settings. Unless it is said below, a deep level stays put while those edges move, so its depth changes by that edge's shift.", "The defect's levels aren't settled, since at a charge of +1 and 0 a run didn't finish or didn't settle.", "The study goes on without counting those runs of the defect, so none of the numbers below is settled. That leaves no calculated state at a charge of +1 and 0, though one there may be stable. It may lie far lower, so any formation energy below may be far too high, and any charge beyond those that were calculated is a guess. As the Fermi level rises through the gap, the defect's charge goes from 0 to −1. (0/−1) isn't settled: at a charge of 0, a state that holds its hole may be missing. It isn't known whether the defect can turn positive.", "At a charge of −1, its 6 nearest O (at first 2.62 to 3.01 Å away) move by 0.1 to 0.4 Å outwards, its 2 nearest H (at first 2.92 to 3.07 Å away) move about 0.1 Å inwards, and its nearest C (at first 3.20 Å away) moves about 0.1 Å outwards.", "Formation energy, not settled: 1.69 eV with the Fermi level in mid-gap (3.79 eV or less at the valence-band top and −0.66 eV at the conduction-band bottom), with a chemical potential, counted from the element at 0 K, of −2.14 eV for K, in equilibrium with elemental C, solid CH₄ from the Materials Project, solid H₂O from the Materials Project and solid K₄(CO₃)₂·3H₂O from the Materials Project. By these energies the crystal can't form from H₂ and O₂ at 1000 K and 1 bar (−0.71 eV for H and −1.10 eV for O), so, of the growths that its competing phases allow, the one that needs the least of those gases is taken, whether or not it is the best. Where the energy is below zero, the defect would form until it had moved the Fermi level. These energies put the crystal 178 meV per atom above its competing phases of other formulas, so it is taken as level with them, which narrows the chemical potentials' range or fixes them.", "At a charge of +1 at least one starting structure didn't settle, or rearranged the whole cell, and is left out.", "These further numbers aren't settled. With a calculated band mass of 12 free-electron masses, a hydrogen-like model would bind the hole at a charge of 0 by roughly 12 eV, though it doesn't hold for so tight an orbit."], "on_the_method": {"known_error": "This sort of defect wasn't checked systematically, but donors' levels deeper than 0.1 eV were 0.4 eV from measured ones on average, and anion vacancies' 0.6 eV; formation energies were 0.5 eV off for Schottky and Frenkel pairs, nearly all in halides, and a like calculation of neutral oxygen vacancies was 0.8 eV off."}}, "run_times": {"this_property": ["Our DFT code, r²SCAN single point, 2 runs (72 atoms): 9 s (18 k-points) and 20 s (60 k-points) on 16 vCPUs (AMD EPYC).", "Our DFT code, r²SCAN single point with band energies, 3 runs (72 atoms): from 15 s (18 k-points, bands at 11 k-points) to 22 s (18 k-points, bands at 37 k-points) on 16 vCPUs (AMD EPYC), summing to 52 s.", "Our DFT code, HSE06 single point with band energies (72 atoms, 10 k-points, bands at 1 k-point): 3.0 min on 32 vCPUs (AMD EPYC).", "Our DFT code, r²SCAN DFPT Γ-point phonons, permittivity and Born charges with their ground state (72 atoms, 18 k-points, further k-points of its own for the field's response): 4.6 min on 16 vCPUs (AMD EPYC).", "pydefect, finite-size charge corrections, 9 runs: 3 to 5 s each on 4 vCPUs (AMD EPYC), summing to 39 s.", "Its runs, timed or not, include those on the perfect crystal, and any on an element, but not those behind its hull of competing phases."]}}